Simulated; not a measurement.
{"property": "core-level binding energies and their shifts (XPS)", "surface": "hydroxylated monoclinic HfO₂(-111), with 2.3 terminal OH and 2.3 bridging OH per nm²", "species": "What this step leaves on the surface.", "step": "Co-reactant's ligand exchange, on hydroxylated monoclinic HfO₂(-111), with 2.3 terminal OH and 2.3 bridging OH per nm²: first AlMe₂Cl monomer binds at O–H and loses Me as CH₄; and in this step H₂O replaces the grafted group's Me with OH, releasing CH₄", "equation": "O–AlMeCl* + H₂O → O–AlCl(OH)* + CH₄", "notation": "A star marks what is bound to the surface. The atoms before a grafted atom count the surface's hydrogens that its ligands have taken, and it may be bonded to more. Me is methyl.", "molecules": ["AlMe₂Cl, chlorodimethylaluminium (DMAC)", "H₂O, water", "CH₄, methane"], "structure_from": "r²SCAN+rVV10 in our DFT code relaxed it, after a search with a learned potential. In that functional the step's energy is -1.89 eV, where a negative one is downhill. That doesn't show that the step occurs, and the product may have lower forms.", "series": ["Core levels after a step on several surfaces: first AlMe₂Cl monomer binds at X–H and loses Me as CH₄; and in this step H₂O replaces the grafted group's Me with OH, releasing CH₄, changing the surface", "Core levels after a step on hydroxylated monoclinic HfO₂(-111), with 2.3 terminal OH and 2.3 bridging OH per nm²: first a precursor of Al binds at O–H and loses Me as CH₄; and in this step H₂O replaces the grafted group's Me with OH, releasing CH₄, changing the rest of the precursor"], "slab": "The slab was cut from the bulk crystal, with 3 trilayers, of which the lowest is held. Water was split on it, at places that were sought with the learned potential PET-MAD and ranked in r²SCAN+rVV10. Its back has the same ending, which is held too. Here its cell has 79 O, 36 Hf, 12 H, Al and Cl in all, on 1.31 nm², which makes 0.76 of the added species per nm². A terminal OH can lean over to bridge two Hf at almost no change of energy, so an adsorbate can move it. On the like face of ZrO₂ every OH is bridging.", "definition": "A binding energy is the energy that takes one electron out of that atom's core shell, with the other electrons relaxed and the nuclei held, as in the main line of an X-ray photoelectron spectrum (XPS). It counts from the clean face's vacuum level, with the substrate's own lines held where they are on the clean face, as spectra are aligned in practice. A measured spectrum counts from the sample's Fermi level, and so lies several eV lower, so it's the distances between the lines here, the substrate's included, that compare with one. A shift is this line less the other, so that a positive one is a higher binding energy. Its initial-state part is the change in the depth of the shell's Kohn–Sham level without a hole, and its final-state part is the rest, which is negative where the hole is better screened. Satellites, multiplets and vibrations are left out.", "method": "Plane-wave PAW DFT in VASP 6.6.1, in r²SCAN, HSE06 and PBEsol, all on that one structure, with a cutoff of 450 eV, real-space projectors, Gaussian smearing of 0.05 eV, the Γ point, and the Coulomb kernel cut off across the vacuum. The PAW files are O, Hf_sv_GW, H, Al_GW and Cl_GW. Each energy is the difference of two self-consistent total energies, with and without the hole (ΔSCF). The hole is spherical and has no spin, and the rest of the core is frozen. The runs have no spin. The electron leaves the slab. Our own classical correction turns the thin slab, with a hole in every cell, into a thick solid with one hole. It treats the hole as a charge in a layered dielectric (after Komsa and Pasquarello, Phys. Rev. Lett. 110, 095505, 2013), whose permittivity is the slab's own answer to a field in r²SCAN. With a hole the bands' fillings are held, with few or no empty bands, so VASP's warnings of too few bands and of their order are expected. The energy is minimised until a step gains under 3 meV, or for at most 16 steps (twice, if those still gain over 30), in PBEsol from the ground state's orbitals, and then in each other functional from the last one's. That aims at the state which grows out of the ground state, though where the hole pulls an empty level down, electrons can drift into it. Charges are Bader's, from critic2, and count the hole's own. They're only a rough guide to a shift, since a hole makes its atom's basin swell, and the border between two atoms of one element moves easily. So a species' gain of Bader electrons overstates what the hole draws from the slab, most of all where its atom is bonded to the surface. A bond here is a distance within about 0.4 Å of the sum of two covalent radii. For H that is 0.3 Å, so a line's fragment may be named without an H that bridges to the surface.", "scale": "The calculation gives only differences, so each functional is made to match one measured line of each element, which no shift depends on: Al 2p3/2 at 72.7 eV from the Fermi level in aluminium (as given by Preobrajenski et al., 2021), with HSE06 made to match r²SCAN on AlCl3 gas instead; O 1s at 539.9 eV in H2O gas (as given by Ozaki et al., 2016); Cl 2p3/2 at 207.39 eV in HCl gas (as given by Beach, 1985); Hf 4f7/2 at 14.2 eV from the Fermi level in hafnium (as given by the X-Ray Data Booklet), with HSE06 made to match r²SCAN on HfCl4 gas instead. ", "known_errors": "Our lab check was on OH, water and small molecules on oxides, half of them on TiO₂. r²SCAN missed 14 measured shifts between two lines of one element in one sample by 0.30 eV on average, or 11% of their mean size (HSE06 by 0.31 eV and PBEsol by 0.29 eV), and by 1.1 at most, and had the right sign in 14 of the 14 of 0.2 eV or more. It missed 4 distances between lines of unlike elements by 0.34 eV on average, or 0.16% (HSE06 by 0.26 eV and PBEsol by 0.53 eV), and by 0.5 at most. That met our own marks. It had no case like this one, with such a species on this sort of substrate, so these values' errors may be larger. A transition metal's own line in a compound is less sure: r²SCAN missed 6 measured shifts of Ti, Cr, Fe and Co between gases by 0.45 eV on average, or 18% (HSE06 by 0.30 eV). The scale of Al and Hf is set in a metallic crystal, and carries over to other materials less well. On such scales r²SCAN's binding energies of gases were off from measurements by -0.1 to +0.1 eV for Sn, -1.2 to -0.3 eV for Ti, -1.1 to -0.3 eV for Cr, +0.3 to +0.4 eV for Fe and +0.2 to +0.9 eV for Co (at most 0.3%), and no other element was tested. A distance between such a line and another element's has that error too, and shifts between like compounds should be surer. On the molecules by which we chose the PAW files, r²SCAN's shifts differed on average from those of all-electron PySCF, whose whole core relaxes, by 0.15 eV for Al (6%; 6 molecules; 0.09 eV in the final-state part alone), 0.03 eV for O (2%; 8 molecules; 0.05 eV in the final-state part alone), 0.09 eV for Cl (3%; 7 molecules; 0.03 eV in the final-state part alone) and 0.04 eV for Hf (2%; 3 molecules; 0.25 eV in the final-state part alone). In tests on a few insulators and semiconductors, a line moved by 0.03 eV on average and 0.16 at most with the holes twice as far apart, at the same coverage (21 holes, in PBEsol); by 0.03 eV on average and 0.10 at most with a thicker slab (9 holes, in PBEsol); by 0.01 eV on average and 0.08 at most with a finer k-mesh (15 holes, in PBEsol); by 0.03 eV on average and 0.13 at most with a cutoff of 600 eV and exact projectors (9 holes, in r²SCAN). Between our thin slabs of one compound, the distance of the substrate's own lines from each other varies by up to about 0.4 eV (0.7 in SrTiO₃). No shift of a surface species from a free molecule was checked against measurements, and such a one also has the error of the face's vacuum level. The lines are for this coverage, and include the field of the species in the other cells. In three PBEsol tests outside metals, a quarter of the coverage moved a line by 0.14 to 0.37 eV, or 14 to 27% of the species' change to the vacuum level. A line also depends on its structure: bonds 0.02 Å shorter moved one molecule's Hf 4f by 0.22 eV.", "substrate": {"about": "Its own lines are of a hole on one atom near the clean slab's middle, which is only 5 Å under its outermost atoms, moved by their initial-state shifts to the mean of that element's atoms there.", "binding_energy_eV": {"Hf 4f7/2": {"r²SCAN": 21.33, "HSE06": 21.31, "PBEsol": 20.97}, "O 1s": {"r²SCAN": 535.2, "HSE06": 535.2, "PBEsol": 535.35}}, "standard_deviation_of_those_atoms'_levels_in_r²SCAN_eV": {"Hf": 0.05, "O": 0.21}, "electronic_permittivity_in_the_slab's_middle_in_r²SCAN": 4.5, "change_of_the_vacuum_level_from_the_clean_face's_in_r²SCAN_eV": 0.25}, "lines": [{"line": "Al 2p3/2", "atom": "Al1", "which_is": "Al in AlClHO, bonded to O and Cl, and to 2 O of the surface", "atoms_like_it_with_itself": 1, "bond_lengths_ang": {"O": [1.78], "Cl": [2.1], "surface O": [1.73, 1.8]}, "height_over_the_clean_face's_outermost_heavy_atom_ang": 0.7, "binding_energy_eV": {"r²SCAN": 79.59, "HSE06": 79.57, "PBEsol": 79.37}, "shifts": [{"from": "free AlMe2Cl's Al bonded to 2 C and Cl", "eV": {"r²SCAN": -0.86, "HSE06": -0.86, "PBEsol": -0.99}, "initial-state_part_in_r²SCAN_eV": 0.2, "final-state_part_in_r²SCAN_eV": -1.06}], "in_r²SCAN": {"bader_charge_without_and_with_the_hole_e": [2.46, 2.86], "species'_gain_of_bader_electrons_with_the_hole": 0.31, "correction_for_the_hole's_images_already_included_eV": 2.66}}, {"line": "O 1s", "atom": "O2", "which_is": "O in AlClHO, bonded to H and Al, and to Hf of the surface", "atoms_like_it_with_itself": 1, "bond_lengths_ang": {"H": [0.96], "Al": [1.78], "surface Hf": [2.23]}, "height_over_the_clean_face's_outermost_heavy_atom_ang": 0.6, "binding_energy_eV": {"r²SCAN": 537.61, "HSE06": 537.6, "PBEsol": 537.58}, "shifts": [{"from": "the substrate's own line", "eV": {"r²SCAN": 2.4, "HSE06": 2.4, "PBEsol": 2.23}, "initial-state_part_in_r²SCAN_eV": 0.85, "final-state_part_in_r²SCAN_eV": 1.55}, {"from": "free H2O's O bonded to 2 H", "eV": {"r²SCAN": -2.29, "HSE06": -2.3, "PBEsol": -2.32}, "initial-state_part_in_r²SCAN_eV": 0.48, "final-state_part_in_r²SCAN_eV": -2.77}], "in_r²SCAN": {"bader_charge_without_and_with_the_hole_e": [-1.43, null], "species'_gain_of_bader_electrons_with_the_hole": 0.2, "correction_for_the_hole's_images_already_included_eV": 2.61}}, {"line": "Cl 2p3/2", "atom": "Cl3", "which_is": "Cl in AlClHO, bonded to Al", "atoms_like_it_with_itself": 1, "bond_lengths_ang": {"Al": [2.1]}, "height_over_the_clean_face's_outermost_heavy_atom_ang": 2.5, "binding_energy_eV": {"r²SCAN": 204.46, "HSE06": 204.48, "PBEsol": 204.46}, "shifts": [{"from": "free AlMe2Cl's Cl bonded to Al", "eV": {"r²SCAN": -0.89, "HSE06": -0.85, "PBEsol": -0.9}, "initial-state_part_in_r²SCAN_eV": -0.1, "final-state_part_in_r²SCAN_eV": -0.79}], "in_r²SCAN": {"bader_charge_without_and_with_the_hole_e": [-0.82, 0.04], "species'_gain_of_bader_electrons_with_the_hole": 0.13, "correction_for_the_hole's_images_already_included_eV": 2.94}}, {"line": "O 1s", "atom": "O4", "which_is": "surface O bonded to H and Hf, and to Al of the species", "atoms_like_it_with_itself": 1, "bond_lengths_ang": {"H": [0.96], "Hf": [2.22], "species Al": [1.8]}, "height_over_the_clean_face's_outermost_heavy_atom_ang": 0.1, "binding_energy_eV": {"r²SCAN": 537.72, "HSE06": 537.71, "PBEsol": 537.67}, "shifts": [{"from": "the substrate's own line", "eV": {"r²SCAN": 2.52, "HSE06": 2.52, "PBEsol": 2.32}, "initial-state_part_in_r²SCAN_eV": 1.06, "final-state_part_in_r²SCAN_eV": 1.46}], "in_r²SCAN": {"bader_charge_without_and_with_the_hole_e": [-1.42, -0.86], "correction_for_the_hole's_images_already_included_eV": 2.55}}, {"line": "Hf 4f7/2", "atom": "Hf5", "which_is": "surface Hf bonded to 6 O, and to O of the species", "atoms_like_it_with_itself": 1, "bond_lengths_ang": {"O": [2.06, 2.08, 2.15, 2.15, 2.19, 2.28], "species O": [2.23]}, "height_over_the_clean_face's_outermost_heavy_atom_ang": -1.6, "binding_energy_eV": {"r²SCAN": 21.55, "HSE06": 21.55, "PBEsol": 21.18}, "shifts": [{"from": "the substrate's own line", "eV": {"r²SCAN": 0.23, "HSE06": 0.24, "PBEsol": 0.21}, "initial-state_part_in_r²SCAN_eV": 0.1, "final-state_part_in_r²SCAN_eV": 0.13}], "in_r²SCAN": {"bader_charge_without_and_with_the_hole_e": [2.67, 2.81], "correction_for_the_hole's_images_already_included_eV": 2.32}}, {"line": "O 1s", "atom": "O6", "which_is": "surface O bonded to 2 Hf, and to Al of the species", "atoms_like_it_with_itself": 1, "bond_lengths_ang": {"Hf": [2.03, 2.19], "species Al": [1.73]}, "height_over_the_clean_face's_outermost_heavy_atom_ang": -0.7, "binding_energy_eV": {"r²SCAN": 535.3, "HSE06": 535.29, "PBEsol": 535.42}, "shifts": [{"from": "the substrate's own line", "eV": {"r²SCAN": 0.1, "HSE06": 0.1, "PBEsol": 0.07}, "initial-state_part_in_r²SCAN_eV": -0.48, "final-state_part_in_r²SCAN_eV": 0.58}], "in_r²SCAN": {"bader_charge_without_and_with_the_hole_e": [-1.43, -0.83], "correction_for_the_hole's_images_already_included_eV": 2.42}}], "agreement_of_the_functionals": {"shifts_whose_sign_they_agree_on": 6, "shifts_whose_sign_they_disagree_on": 0, "other_shifts_within_0.1_eV_of_zero_in_one_or_more": 1, "their_mean_span": "0.09 eV, or 7% of the shifts' mean size"}, "clean_face's_top_atoms'_binding_energies_in_r²SCAN_eV": ["O bonded to H and Hf, 0.0 Å deep: 535.96", "Hf bonded to 7 O, 1.9 Å deep: 21.28", "Hf bonded to 7 O, 2.2 Å deep: 21.59", "O bonded to H and 2 Hf, 0.6 Å deep: 536.22", "O bonded to 3 Hf, 1.3 Å deep: 534.75", "O bonded to 3 Hf, 1.2 Å deep: 535.15", "Hf bonded to 6 O, 1.9 Å deep: 21.52", "O bonded to 4 Hf, 2.8 Å deep: 535.51", "O bonded to 3 Hf, 2.0 Å deep: 534.75", "O bonded to 3 Hf, 1.7 Å deep: 535.11", "O bonded to 3 Hf, 3.2 Å deep: 535.19"], "structure": {"about": "In Å, with z along the outward normal. The atoms with lines are numbered, and the rest of the species and the slab's nearest atoms follow.", "cell_ang": [[11.87, 0.0, 0.0], [-4.945, 11.033, 0.0], [0.0, 0.0, 24.0]], "atoms": ["Al1 0.00 0.00 0.00", "O2 -1.76 0.29 -0.08", "Cl3 0.81 -0.65 1.83", "O4 0.99 1.40 -0.55", "Hf5 -1.98 -0.18 -2.25", "O6 -0.17 -1.04 -1.37", "H -2.27 1.05 0.21", "H 1.83 1.49 -0.08", "Hf 0.75 -1.98 -2.91", "O -0.98 -1.09 -3.81", "O -0.71 1.43 -2.59", "O -3.76 -0.11 -3.45", "O -2.92 -2.11 -2.01", "Hf 1.27 1.97 -2.68", "O -3.08 1.77 -1.85", "O 3.28 1.62 -1.95", "O -0.47 -3.58 -2.45", "O 1.73 0.02 -3.33", "O 2.58 -1.99 -1.85", "O 0.21 3.80 -2.39", "Hf -4.98 -1.72 -2.60", "Hf -1.83 3.26 -2.61", "Hf -4.85 1.72 -2.90"]}, "run_times": ["the ground state of a slab in VASP, in PBEsol and then r²SCAN and then HSE06, with its answer to a field (129 atoms): 3,166 s on 16 vCPUs (AMD EPYC).", "a core hole of a slab in VASP, in PBEsol and then r²SCAN and then HSE06, 6 runs (129 atoms): 1,670 to 2,713 s each on 16 vCPUs (AMD EPYC, Intel Xeon)."]}